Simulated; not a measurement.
{"formula": "Ca4PdPt", "space_group": "C2/c", "property": "optical response and colour of a metal", "method": {"name": "r²SCAN", "program": "dft", "known_error": "In our tests on 21 metals, its reflectance near 633 nm missed the measured one by 4 percentage points in the median, but by 19 to 28 in copper, TiN and AuAl₂, and in an earlier test by 38 in VN."}, "notes": ["The spectrum is that of independent particles, without local fields or spin–orbit coupling. The free electrons' damping isn't calculated, but taken as 0.1 eV. The transitions between bands are smeared by 0.1 eV, and their lifetimes, which would smooth peaks and dips, are left out.", "A reflectance is a flat surface's at normal incidence, and the colour is that of its mirror reflection in daylight. They and ε are means over polarisations. The film is free-standing and has that mean ε, and the sunlight is AM1.5G. The sphere is far smaller than the wavelength, and a value for a range is a mean over photon energy.", "The lowest plasmon is taken as the first energy at which ε₁ rises through zero with an ε₂ under 2, or under 5 if that zero is sharp. The strongest peak of energy loss can lie far higher. Over 8 eV ε₁ often grazes zero, so the plasmon can be many eV wide, and another zero could have counted. Its energy hasn't been tested against measurement."], "structure": {"cell": {"a": 8.424, "b": 12.334, "c": 6.743, "beta": 106.42}, "sites": [["Ca", "8f", 0.0957, 0.1816, 0.0324], ["Ca", "8f", 0.1855, 0.4353, 0.4542], ["Pd", "4e", 0, 1.001, 0.25], ["Pt", "4e", 0, 0.6309, 0.25]], "relaxed_in": "r²SCAN", "starting_structure": "a calculated one from the Alexandria database"}, "values": {"unscreened_plasma_energy_of_free_electrons_eV": 2.14, "least_unscreened_plasma_energy_over_polarisations_eV": 1.89, "polarisation_of_plasmon_and_onset": "in the direction in which the crystal conducts best", "lowest_plasmon_eV": 9.83, "interband_onset_eV": null, "reflectance_percent": {"450 nm": 37, "550 nm": 63, "633 nm": 66, "650 nm": 66}, "permittivity_at_633_nm": {"ε1": -8.5, "ε2": 9.0}, "interband_ε2": {"0.5 eV": 68, "0.75 eV": 53, "1 eV": 36, "1.25 eV": 25, "1.5 eV": 18, "2 eV": 8.4, "3 eV": 4.5, "5 eV": 3.9}, "plasmonic_quality_−ε1/ε2_at_633_nm": 0.95, "colour_CIELAB": {"L*": 82, "a*": -4, "b*": 24, "C*": 24}, "sunlight_absorbed_by_an_opaque_piece_percent": 38, "daylight_through_a_10_nm_film_percent": 52, "width_of_hyperbolic_range_eV": 0.0, "absorption_of_a_small_sphere_in_water_um2_per_um3": {"400 to 700 nm": 41, "700 to 1350 nm": 5.9}, "mean_interband_ε2_from_800_to_2500_nm": 38}, "ground_state": {"method": "r²SCAN", "program": "dft", "energy_above_hull_meV_per_atom": 72, "magnetic_order": "none"}, "notes_on_the_results": {"notes": ["The free electrons' plasma energy is 2.14 eV (2.5 along c, 2.0 perpendicular to the bc plane and 1.9 along b). The plasmon is given for light polarised in the direction in which the crystal conducts best. That polarisation's ε₁ first rises through zero at 4.73 eV, but with an ε₂ of 3.2 that is too damped to count as a plasmon. With such a loss a zero counts only if its width is under a fifth of its energy, and this one's width is 3.23 eV. The lowest zero that is sharp, or has little loss, is the plasmon at 9.83 eV.", "Up to 8 eV, the mean ε₂ of the transitions between bands has a local peak of 5.2 at 3.4 eV. For light polarised in the direction in which the crystal conducts best, the ε₂ of the transitions between bands is already over 1 at 0.3 eV, the lowest energy that is looked at, so no onset is given. A clear window, in which it stays under 1 just above the plasmon, is looked for only where the plasmon lies under 5 eV.", "At 633 nm, depending on the polarisation, the reflectance runs from 63 to 69%, a contrast of 6 points.", "Between 0.5 and 5 eV, a small sphere of it in water absorbs with its most prominent peak at 2.60 eV, where its cross-section for each volume is 63 μm² per μm³ and ε is −3.6 + 3.6i for the polarisation that absorbs most. By 5 eV that cross-section has risen further, to 82. The sphere's plasmon needs ε₁ near −3.5 and a small ε₂.", "From 2.83 eV to 4.38 eV, ε₁ is negative for one polarisation and positive for another, and that is the widest of several such stretches. But to count as hyperbolic it has to be larger in size than ε₂ in both, and no such range is 0.05 eV wide. Within that stretch it comes nearest at 3.13 eV, where ε is −0.93 + 4.3i at 9° from c and 1.1 + 5.1i along b."]}, "run_times": {"this_property": ["r²SCAN single point with independent-particle optics (12 atoms, 200 k-points, 100-point k-mesh for the optics, 229 bands, k·p interpolation between the k-points): 1.8 min on 16 vCPUs (Intel Xeon)."]}}